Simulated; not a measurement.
{"formula": "K4La3NpTe8", "space_group": "R-3m", "property": "Bader charges", "method": {"name": "r²SCAN+rVV10, with Bader's analysis of the density", "program": "our DFT code", "known_error": "In our tests on over 100 crystals, our DFT code's and VASP's mean charges of an element differed by 0.01 e in the median, and by about 0.3 e at most, in perchlorates, where our DFT code's match a calculation with all the electrons."}, "notes": ["A Bader charge is not an oxidation state: in a salt it's usually smaller, and in an alloy it also counts how the atoms share the space.", "Our own script averages the atoms' charges, and gives any maximum of the density on a bond between two like atoms of a non-metal or metalloid to those atoms.", "The values leave out spin–orbit coupling.", "The remaining notes are on the crystal's structure and ground state.", "A partly filled 5f shell has several states in r²SCAN, and a calculation can end in one that is up to 0.1 eV per atom above the lowest, with another gap and another ranking of the magnetic orders.", "The ground state's moments on neptunium are the spins alone, without the orbital moments that spin–orbit coupling brings. The real moments on neptunium, and their order, may be quite different, or they may vanish.", "With moments on an open 5f shell, the gap in r²SCAN+rVV10 was typically one to two thirds of HSE06's in our tests, both without spin–orbit coupling, which may narrow them.", "With spin–orbit coupling a gap in r²SCAN+rVV10 is usually too narrow, so it needn't be nearer the real one than the gap without.", "r²SCAN+rVV10 can choose the wrong magnetic order, or give one to a crystal that really has none."], "caution": "The crystal's structure or ground state is in some doubt; see the notes after the results.", "structure": {"cell": {"a": 9.329, "c": 24.194}, "sites": [["K", "3a", 0, 0, 0], ["K", "9e", 0.5, 0, 0], ["La", "9d", 0.5, 0, 0.5], ["Np", "3b", 0, 0, 0.5], ["Te", "6c", 0, 0, 0.2406], ["Te", "18h", 0.1645, 0.8355, 0.5729]], "relaxed_in": "r²SCAN+rVV10", "starting_structure": "a calculated one from the Alexandria database"}, "values": {"mean_charges_e": {"K": 0.8, "La": 1.76, "Np": 1.7, "Te": -1.27}, "mean_basin_volumes_Å3": {"K": 22.6, "La": 23.8, "Np": 24.5, "Te": 52.7}}, "ground_state": {"method": "r²SCAN+rVV10", "program": "our DFT code", "energy_above_hull_meV_per_atom": 0, "magnetic_order": "ferromagnetic", "kind_of_order_is_decided_in_this_method": false}, "notes_on_the_results": {"notes": ["The remaining notes are on the crystal's structure and ground state.", "The magnetic order is undecided, since the states that were compared may fill their orbitals differently."]}, "run_times": {"this_property": ["Our DFT code, r²SCAN+rVV10 single point with Bader charges (16 atoms, 4×4×4 k-mesh, spin-polarised): 1.8 min on 16 vCPUs (Intel Xeon)."]}}